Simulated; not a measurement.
{"material": "amorphous Hf₅₄Zr₄₆ oxide", "nominal_atomic_percent": {"Hf": 18.0, "O": 66.67, "Zr": 15.33}, "how_its_cells_were_made": "The learned potential PET-MAD-S 1.6 cooled 6 melts of about 100 atoms (starting temperature 4100 to 4500 K) at 91 to 98 K/ps, with its pressure corrected to DFT's, to 45% of their starting temperature, and then to 300 K in a few ps. VASP, in r²SCAN+rVV10 without spin, then relaxed each glass's atoms and volume at 0 K. Springs kept the hot anions from pairing. So fast a quench leaves more disorder than a real glass has, and the composition may really crystallise or unmix.", "cell": "Number 1 of 6. One cell's values scatter about the glass's.", "atoms_in_the_cell": {"Hf": 18, "O": 66, "Zr": 15}, "structure": {"method": "A learned potential's quench, last relaxed in r²SCAN+rVV10 by our DFT code.", "cubic_cell_side_angstrom": 10.699, "positions_angstrom": {"Hf": [[2.29, 10.67, 2.34], [6.37, 4.05, 8.61], [3.93, 7.44, 8.08], [2.78, 7.85, 3.89], [4.12, 5.27, 0.01], [8.9, 9.43, 4.87], [2.22, 3.38, 1.93], [7.09, 7.22, 8.82], [0.21, 8.75, 0.3], [8.59, 4.37, 0.42], [4.69, 2.26, 3.43], [5.4, 5.35, 2.87], [9.13, 5.3, 6.76], [9.51, 10.1, 8.26], [6.05, 7.41, 5.6], [5.54, 9.84, 3.44], [7.98, 7.09, 2.27], [7.92, 1.8, 3.13]], "O": [[2.12, 3.65, 8.52], [0.43, 6.88, 10.55], [9.49, 5.75, 1.84], [6.31, 1.95, 7.71], [2.36, 9.66, 0.34], [5.39, 5.97, 9.0], [10.3, 4.1, 9.79], [5.43, 3.94, 4.34], [3.81, 0.49, 3.9], [3.74, 9.05, 2.43], [0.35, 10.07, 1.85], [7.01, 5.39, 1.45], [9.48, 1.37, 8.17], [5.81, 8.37, 7.48], [6.72, 6.51, 3.9], [4.26, 4.11, 1.71], [6.96, 9.11, 4.88], [3.86, 1.12, 9.66], [3.58, 1.66, 1.66], [7.58, 4.01, 7.0], [3.28, 7.02, 10.02], [8.95, 8.19, 0.82], [6.3, 0.96, 4.08], [4.3, 9.22, 9.23], [4.56, 8.61, 4.75], [2.94, 3.3, 3.76], [3.61, 2.31, 5.91], [1.46, 7.43, 2.42], [0.73, 1.49, 10.28], [9.3, 7.79, 3.71], [4.21, 0.27, 7.22], [9.12, 0.29, 3.85], [7.66, 6.75, 6.78], [7.22, 3.1, 10.25], [4.46, 6.42, 6.36], [8.16, 0.55, 1.53], [10.1, 3.43, 6.9], [9.85, 5.29, 4.96], [3.76, 6.01, 3.92], [7.9, 10.68, 6.77], [10.13, 9.18, 6.49], [1.09, 1.71, 2.3], [0.61, 9.19, 8.91], [1.73, 4.44, 5.81], [6.59, 0.35, 9.75], [8.75, 2.67, 4.78], [6.27, 8.07, 10.49], [4.74, 3.46, 9.82], [8.03, 8.98, 8.88], [2.61, 8.95, 7.2], [0.99, 1.52, 5.29], [1.84, 1.08, 7.76], [9.16, 2.88, 1.7], [7.94, 5.45, 9.31], [1.25, 7.18, 5.08], [2.19, 6.43, 7.85], [4.65, 6.67, 1.42], [9.57, 10.33, 10.35], [0.78, 4.36, 3.04], [4.71, 4.07, 7.31], [5.44, 10.45, 1.19], [1.89, 9.76, 4.22], [10.38, 6.39, 7.85], [6.84, 8.78, 2.28], [6.22, 2.45, 2.05], [2.21, 4.68, 0.3]], "Zr": [[3.69, 4.51, 5.54], [10.18, 1.09, 1.1], [7.52, 9.7, 0.4], [6.03, 10.53, 7.91], [1.1, 5.53, 9.4], [0.1, 6.26, 3.32], [8.23, 2.11, 6.66], [5.46, 1.7, 0.26], [2.6, 0.46, 5.69], [0.93, 7.78, 6.94], [2.6, 10.32, 9.03], [0.46, 2.54, 8.61], [4.36, 8.52, 0.53], [0.4, 3.37, 4.89], [3.75, 2.41, 7.98]]}}, "density": {"method": "The volume that VASP's r²SCAN+rVV10 gave after the learned potential's quench.", "known_error": "It was 4% from the measured density (root mean square) in 45 oxide glasses and dense films.", "g_per_cm3": 7.64}, "thermal_conductivity": {"method": "Calculated by the harmonic theory of Allen and Feldman, in r²SCAN+rVV10 without spin, by our plane-wave PAW DFT code. That relaxed the cell's atoms again at its volume, to 0.003 eV/Å, and found its force constants by perturbation theory, at 500 eV and Γ. They were interpolated to 4×4×4 wavevectors, with the long-ranged forces of the Born charges. A mode's diffusivity sums its couplings to the others by the heat flux, and we gave that sum's delta function a Gaussian's standard deviation of 1.1 meV, which is four spacings of the lower half of the modes. The modes have Bose–Einstein statistics, and the structure is frozen at every temperature. Anharmonicity, the long free paths of sound waves, any electrons' heat and a film's interfaces are left out.", "known_error": "It usually reads low, and it failed its check on films. For about 55 bulk oxide glasses at room temperature, it gave a median 0.8 of the measured value, and 0.65 to 1.1 for eight in ten. About a quarter of those were measured as diffusivities, which we multiplied by our own heat capacities. For 19 oxide and nitride films the median was 0.8 too, but that range was 0.5 to 1.6, and it predicted the changes between one laboratory's films no better than assuming none. In–Zn and In–Ga–Zn oxides read 0.45 to 0.75, and no oxide of Hf or Zr could be checked. Other temperatures are nearly unchecked, and the cold values can be much lower still, as Si₃N₄'s was at 100 K.", "at_300_k_w_per_m_k": 0.862, "along_x_y_and_z_at_300_k_w_per_m_k": [0.827, 0.931, 0.829], "by_temperature_w_per_m_k": {"100 K": 0.418, "150 K": 0.585, "200 K": 0.71, "250 K": 0.799, "300 K": 0.862, "400 K": 0.94, "500 K": 0.983, "600 K": 1.01}}, "dielectric_response": {"method": "Perturbation theory in r²SCAN+rVV10 by our DFT code, on a shifted 2×2×2 mesh, with the ions' part from the harmonic modes at Γ. One soft mode can dominate that part in a cell.", "known_error": "These weren't themselves checked against measurements. In 356 oxide cells both constants were a median 2% above those of a method in VASP, whose static constant erred by about 25% against measured oxides. That one was 1.6 to 1.8 times too high for five of nine films with much La or Zr, and only 0.4 to 0.6 of the four highest measured constants, those of Nb₂O₅, SrTa₂O₆, LaLuO₃ and a bismuth borate.", "electronic_dielectric_constant": 4.53, "static_dielectric_constant": 22.6, "mean_born_charges_e": {"Hf": 5.01, "O": -2.53, "Zr": 5.12}}, "run_times": ["r²SCAN+rVV10 relaxation, perturbation theory with a field and Allen–Feldman sums in our DFT code (99 atoms): 752 s on 16 vCPUs (AMD EPYC)."]}